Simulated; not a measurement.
{"formula": "Na2SrPuF8", "space_group": "I-4m2", "property": "refractive index and optical absorption", "method": {"name": "r²SCAN by independent particles, moved to HSE06's gap, without excitons, local fields, phonons or spin–orbit coupling", "program": "dft", "known_error": "We have no test on magnets, and in our tests on 54 other crystals with direct gaps over 1.2 eV, it missed the refractive index measured below the gap by 3% on average."}, "notes": ["Spin–orbit coupling, which is left out, splits a partly filled f shell, and may change the gap and this spectrum markedly.", "The onsets share the error of HSE06's gap. We have no test on such magnets, and in our tests on four magnetic dioxides of actinides HSE06 missed the measured gap by 0.3 eV on average.", "Coordinates of k are in the reciprocal axes of the conventional cell.", "The remaining notes are on the crystal's structure and ground state.", "A partly filled 5f shell has several states in r²SCAN, and a calculation can end in one that is up to 0.1 eV per atom above the lowest, with another gap and another ranking of the magnetic orders.", "r²SCAN puts the filled 5f levels of plutonium too high and the empty ones too low, so the real gap may be much wider than r²SCAN's, as it was by 1.5 to 2 eV in our tests of three dioxides.", "r²SCAN can choose the wrong magnetic order, or give one to a crystal that really has none."], "caution": "Some of these results are doubtful; see the notes after them.", "values": {"refractive_index_at_long_wavelengths": 1.49, "electronic_permittivity": 2.22, "refractive_index_at_589_nm": 1.5, "refractive_index_at_589_nm_by_polarisation": {"across c": 1.5, "along c": 1.51}, "birefringence_at_long_wavelengths": 0.011, "birefringence_at_589_nm": 0.011, "abbe_number": 68, "onset_of_direct_absorption_at_1_per_μm_eV": 5.98, "onset_above_band_gap_eV": 2.06, "onset_of_direct_absorption_at_10_per_μm_eV": 6.29, "direct_absorption_at_589_nm_per_μm": 0, "efficiency_of_an_ideal_solar_cell_0.5_μm_thick_by_direct_absorption_percent": 0.0}, "structure": {"cell": {"a": 5.524, "c": 11.214}, "sites": [["Na", "2a", 0, 0, 0], ["Na", "2c", 0, 0.5, 0.25], ["Sr", "2b", 0, 0, 0.5], ["Pu", "2d", 0, 0.5, 0.75], ["F", "16j", 0.2342, 0.2625, 0.868]], "relaxed_in": "r²SCAN", "starting_structure": "a calculated one from the Alexandria database"}, "ground_state": {"method": "r²SCAN", "program": "dft", "energy_above_hull_meV_per_atom": 1, "magnetic_order": "ferromagnetic", "kind_of_order_is_decided_in_this_method": false}, "notes_on_the_results": {"notes": ["Every transition is moved up by 2.14 eV, which makes the least direct gap 3.95 eV, as in HSE06. The band gap in HSE06 is 3.91 eV, and without phonons nothing is absorbed between the two.", "The transition across r²SCAN's least direct gap, at a point near k = (0.4, 0.13, 0), is forbidden or nearly so: its Kane energy 2|p|²/m is under 0.01 eV. No transition at that point up to 3.0 eV higher has a mean Kane energy of 1 eV.", "Direct absorption that is under 1 per μm, but can still matter in a thick piece, begins at the least direct gap of 3.95 eV.", "Some polarisation reaches 1 per μm at 5.96 eV, and at 6.08 eV all of them do, a spread of 0.12 eV. By axis, it is first reached at 6.00 eV across c and 5.96 eV along c.", "Up to 11 eV, the mean ε₂, smoothed by 0.1 eV, has peaks of 0.44 at 6.4 eV, 0.55 at 7.3 eV and 1.3 at 8.9 eV.", "The shift exceeds the gap that it corrects, so the strength of the absorption near the edge is uncertain. Where that absorption is strong, the index is uncertain too, even at long wavelengths. In a magnet one shift for all transitions is crude, and those within an ion's own shell, which colour many such crystals, are missing. Its magnetic order, with its orbitals, has less symmetry than the given structure, and so adds to any difference between polarisations. Domains, or warmth, would average that part out. With Pu, spin–orbit coupling could lower the edge by anything from almost nothing to about 1.2 eV, and no value from this spectrum is corrected for that. If p, d or f levels of Pu form a band edge, spin–orbit coupling mixes them, which can brighten a weak or forbidden transition, though not one that parity forbids, and can shrink the spread between polarisations. r²SCAN misplaces the f levels of Pu, so the transitions from or to them are unreliable.", "The remaining notes are on the crystal's structure and ground state.", "The ground state's moments on plutonium are the spins alone, without the orbital moments that spin–orbit coupling brings. The real moments on plutonium, and their order, may be quite different, or they may vanish.", "The magnetic order is undecided, since the lowest states are too close to rank with confidence.", "A distortion to a lower symmetry shifts atoms by up to 0.03 Å, which is averaged out in the structure that is given."]}, "run_times": {"this_property": ["HSE06 single point with band energies, 2 runs (12 atoms, 45 k-points, bands at 6 k-points, spin-polarised): 4.1 to 4.6 min each on 16 vCPUs (Intel Xeon).", "PBEsol+U single point, 2 runs (12 atoms, 16 k-points, spin-polarised): 12 to 55 s each on 4 vCPUs (Intel Xeon).", "PBEsol+U search for the lowest filling of the orbitals (12 atoms, 16 k-points, spin-polarised, light settings): 75 s on 4 vCPUs (Intel Xeon).", "r²SCAN single point with independent-particle optics (12 atoms, 245 k-points, 54 empty bands, k·p interpolation between the k-points, spin-polarised): 19 min on 4 vCPUs (Intel Xeon).", "r²SCAN single point with independent-particle optics (12 atoms, 245 k-points, 1 k-point for the optics, 35 empty bands, spin-polarised): 44 s on 16 vCPUs (Intel Xeon).", "Together these used 3.9 vCPU-hours."]}}